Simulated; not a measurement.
{"formula": "K2TlSnBr6", "space_group": "P2_1/c", "property": "relaxed structure and formation energy", "method": {"name": "r²SCAN+rVV10", "program": "our DFT code"}, "notes": ["A learned potential took the relaxation's first steps, and DFT finished it. No distortion of lower symmetry was looked for, except any that an order of spins or orbitals brings, so the crystal may be unstable against one.", "The values with spin–orbit coupling rest on a further run, with no atom moved and the spins started along c. All the others leave it out. In our tests on six compounds, our DFT code and VASP differed by 0.01 eV per atom on average in the coupling's effect on the formation energy.", "The hull is built from a list of measured and predicted phases of these elements, in the same method. Most of those were relaxed by a learned potential and then loosely by DFT, which in a few left the potential's cell as it was.", "Without spin–orbit coupling, which lowers free atoms of Tl, Pb, Bi and Po, the cohesive energy is too high.", "A label such as Br1 counts that element's sites, in the structure's order.", "The formation energy is relative to bcc K, hcp Tl, grey Sn and solid Br₂.", "Our list of phases has no other structure of this formula, so none was compared.", "Without a U, r²SCAN+rVV10 can turn an insulating oxide or halide with moments into a metal.", "r²SCAN+rVV10 can give a metal moments that are too large, or that the real one lacks, and can choose the wrong order."], "caution": "Some of these results are doubtful; see the notes after them.", "values": {"formation_energy_eV_per_atom": -1.273, "energy_above_hull_meV_per_atom": 57, "cohesive_energy_eV_per_atom": 2.93, "band_gap_eV": 0.0, "states_at_fermi_level_per_eV_per_atom": 0.17, "unenhanced_sommerfeld_coefficient_mJ_per_K2_per_mol_of_atoms": 0.4, "density_g_per_cm3": 4.26, "volume_Å3_per_atom": 34.32, "magnetic_order": "antiferromagnetic", "kind_of_order_is_decided_in_this_method": true, "net_moment_μB_per_formula_unit": 0.0, "formation_energy_with_spin_orbit_eV_per_atom": -1.254, "band_gap_with_spin_orbit_eV": 0.0, "states_at_fermi_level_with_spin_orbit_per_eV_per_atom": 0.17, "dimensions_of_bonding": 3, "is_polar": false, "nearest_neighbours_Å": {"Sn–Br": 2.77, "Tl–Br": 3.16, "K–Br": 3.26}, "neighbours": {"K": "8 Br at 3.26 to 3.98 Å [1 more Br at 4.61 Å]", "Tl": "6 Br (2 at 3.16 and 4 at 3.18 Å) [TlBr₆ octahedron, angles 85 to 95°]", "Sn": "6 Br (2 at 2.77, 2 at 2.78 and 2 at 2.80 Å) [SnBr₆ octahedron]", "Br1": "1 Sn at 2.77 Å, 1 Tl at 3.16 Å and 2 K at 3.26 Å", "Br2": "1 Sn at 2.78 Å, 1 Tl at 3.18 Å and 3 K (1 at 3.28, 1 at 3.46 and 1 at 3.79 Å)", "Br3": "1 Sn at 2.80 Å, 1 Tl at 3.18 Å and 3 K (1 at 3.35, 1 at 3.45 and 1 at 3.98 Å)"}, "lowest_mixture_of_other_formulas": [{"formula": "K2SnBr6", "space_group": "P2_1/c", "share_of_atoms": 0.45, "formation_energy_eV_per_atom": -1.362, "structure_is_from": "the Materials Project"}, {"formula": "Tl3SnBr5", "space_group": "P2_12_12_1", "share_of_atoms": 0.3, "formation_energy_eV_per_atom": -0.927, "structure_is_by_analogy": true}, {"formula": "KBr", "space_group": "Fm-3m", "share_of_atoms": 0.183, "formation_energy_eV_per_atom": -1.979, "structure_is_from": "the Materials Project"}, {"formula": "KSn2Br5", "space_group": "I4/mcm", "share_of_atoms": 0.067, "formation_energy_eV_per_atom": -1.143, "structure_is_from": "the Materials Project"}], "energy_above_that_mixture_meV_per_atom": 57}, "structure": {"cell": {"a": 7.466, "b": 8.349, "c": 13.527, "beta": 125.52}, "sites": [["K", "4e", 0.2918, 0.0978, 0.7486], ["Tl", "2a", 0, 0, 0], ["Sn", "2d", 0.5, 0, 0.5], ["Br", "4e", 0.1279, 0.0477, 0.2657], ["Br", "4e", 0.2505, 0.6681, 0.0574], ["Br", "4e", 0.4134, 0.2102, 0.0685]], "relaxed_in": "r²SCAN+rVV10", "before_relaxation": {"source": "a calculated one from the Alexandria database", "space_group": "P2_1/c", "cell": {"a": 7.862, "b": 8.356, "c": 13.808, "beta": 124.45}, "sites": [["K", "4e", 0.2814, 0.0818, 0.7504], ["Tl", "2a", 0, 0, 0], ["Sn", "2d", 0.5, 0, 0.5], ["Br", "4e", 0.1458, 0.0415, 0.2692], ["Br", "4e", 0.2721, 0.6822, 0.0605], ["Br", "4e", 0.3939, 0.2158, 0.0668]]}}, "notes_on_the_results": {"notes": ["The states at the Fermi level are averaged over about 0.1 eV. Its bands overlap so little that this average may be what gives it most of them, so they and the Sommerfeld coefficient are only rough.", "Through its 6 Br, Tl shares corners with 6 Sn. Through its 6 Br, Sn shares corners with 6 Tl. That count leaves out K.", "Any gap is under 0.05 eV, as the valence and conduction bands touch or nearly do.", "With spin–orbit coupling it has no gap, as the valence and conduction bands touch. Without it there is none, as they touch."], "on_the_method": {"known_error": "On compounds with a large volume per atom in our tests, it missed measured formation enthalpies by 0.06 eV per atom and volumes by 1.7% on average. Its competing phases and elements may have used any of our builds. Put on one zero, their energies agreed within 0.13 meV per atom in nine of ten, but about one magnetic run in fifty ended in another state."}}, "run_times": {"relaxation_and_ground_state": ["The learned potential PET-MAD, first guess at the structure, which DFT may not use (20 atoms): 10 s on 4 vCPUs (AMD EPYC).", "Our DFT code, r²SCAN+rVV10 single point, 11 runs: from 9 s (40 atoms, 18 k-points, spin-polarised, light settings) to 36 s (40 atoms, 16 k-points, spin-polarised, light settings) on 16 vCPUs, summing to 3.8 min.", "Our DFT code, r²SCAN+rVV10 relaxation, 5 runs (spin-polarised): from 34 s (40 atoms, 72 k-points, 2 steps) to 3.8 min (20 atoms, 140 k-points, 6 steps) on 16 vCPUs, summing to 7.5 min.", "Our DFT code, r²SCAN+rVV10 single point with band energies, 3 runs (40 atoms, 72 k-points, spin-polarised): from 36 s (bands at 10 k-points) to 91 s (bands at 86 k-points) on 16 vCPUs, summing to 3.3 min.", "Our DFT code, r²SCAN+rVV10 single point with density of states (40 atoms, 18 k-points, 144-point k-mesh for the density of states, spin-polarised): 88 s on 16 vCPUs (AMD EPYC).", "Our DFT code, r²SCAN+rVV10+SOC single point with density of states (40 atoms, 18 k-points, 144-point k-mesh for the density of states): 35 min on 16 vCPUs (Intel Xeon).", "Our DFT code, r²SCAN+rVV10+SOC single point with band energies (40 atoms, 18 k-points, bands at 16 k-points): 3.5 min on 16 vCPUs (Intel Xeon).", "Together these used 15 vCPU-hours."]}}